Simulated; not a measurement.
{"series": "HCl splitting across Si–H in amorphous films", "what_changes": "the film", "about": "These values are gathered from the members' own records, and the series may have further members that aren't given here. A pair of members is compared in the methods that have both. The methods disagree on it if two put it in opposite orders, each by more than any stated margin, and it's otherwise too close to tell if one is within that margin. Signs are counted likewise. A percentage is null where the mean size is within the margin. Agreement between methods doesn't show that they're right.", "quantities": [{"quantity": "the lowest top over the free gas, in eV", "methods_and_checks": ["Plane-wave PAW DFT in VASP 6.6.1, at Γ, in periodic amorphous cells with no surface, which a learned potential quenched or annealed and DFT relaxed. The learned potential PET-MAD searched the bonds, and r²SCAN+rVV10 repeated a few. The other methods are single points at its structures. A molecule H–Y splits across a bond M–X, to give M–Y and X–H. It reacts, with no second one to help it, and energies have no zero-point term. A top is a path's highest saddle, and its barrier counts from the lowest minimum found before it, inside the film. A lowest value is among the few bonds that DFT repeated, and a typical one is a mean over about three near the potential's median. Energies over the free gas include the strain of making room in a cell of fixed volume, which a surface would spare, and which can outweigh the bonds' own energies in a dense film or for a large molecule. At a metal, Y usually ends among several cations, of which M is only one and needn't be the nearest, so a film's different bonds can give much the same products. In a silicate X may have no second Si, so that the reaction there cuts no bridge between two Si. These reactions missed our thin check against measurements: the lowest energies of reaction were about 1.1 eV (530%) too low, the measured ones lay between our lowest and typical ones, and one of three orders was wrong. In small molecules all four functionals put such tops about 0.2 eV (15%) under CCSD(T)'s, so their agreement doesn't bound the error. A typical value is also unsure by about 0.2 eV (11 to 27%), from the choice of bonds. In films with a metal, a harder search moved values by up to 0.4 eV (about half their size), and a large molecule's typical ones by far more."], "members": [{"member": "hydrogenated amorphous silicon carbide (SiC:H) with 42% H", "r²SCAN+rVV10": 0.69, "r²SCAN": 0.99, "rev-vdW-DF2": 0.67, "PBE0-D3(BJ)": 0.7}, {"member": "hydrogenated amorphous silicon carbonitride (SiCN:H) with 21% H", "note": "None is given, as at a bond that DFT didn't try or didn't finish the potential puts the path 0.4 eV or more under DFT's lowest."}, {"member": "hydrogenated amorphous silicon carbonitride (SiCN:H) with 39% H", "r²SCAN+rVV10": 0.56, "r²SCAN": 0.89, "rev-vdW-DF2": 0.51, "PBE0-D3(BJ)": 0.57}, {"member": "hydrogenated amorphous silicon, with 10% H", "note": "The path's stretches weren't all joined by saddles' own descents, so it may have a further hump.", "r²SCAN+rVV10": 0.59, "r²SCAN": 0.89, "rev-vdW-DF2": 0.44, "PBE0-D3(BJ)": 0.57}, {"member": "silicon-rich hydrogenated amorphous silicon nitride (SiN:H) with 13% H", "note": "By the potential, the molecule splits at another bond first at 6 of 24 random bonds, so it may have easier ways to react.", "r²SCAN+rVV10": 0.17, "r²SCAN": 0.49, "rev-vdW-DF2": 0.07, "PBE0-D3(BJ)": 0.18}], "agreement": {"margin": 0.1, "all methods": {"on_each_member's_sign": {"agree": 3, "disagree": 0, "too_close_to_tell": 1}, "on_each_pair's_order": {"agree": 3, "disagree": 0, "too_close_to_tell": 3}}, "r²SCAN against r²SCAN+rVV10": {"on_each_member's_sign": {"agree": 4, "disagree": 0}, "on_each_pair's_order": {"agree": 3, "disagree": 0, "too_close_to_tell": 3}, "mean_difference": 0.312, "mean_absolute_difference_as_percent_of_the_mean_size": 62.2, "mean_absolute_difference_in_changes_between_members_as_percent_of_their_mean_size": 6.9}, "rev-vdW-DF2 against r²SCAN+rVV10": {"on_each_member's_sign": {"agree": 3, "disagree": 0, "too_close_to_tell": 1}, "on_each_pair's_order": {"agree": 4, "disagree": 0, "too_close_to_tell": 2}, "mean_difference": -0.08, "mean_absolute_difference_as_percent_of_the_mean_size": 15.9, "mean_absolute_difference_in_changes_between_members_as_percent_of_their_mean_size": 27.7}, "PBE0-D3(BJ) against r²SCAN+rVV10": {"on_each_member's_sign": {"agree": 4, "disagree": 0}, "on_each_pair's_order": {"agree": 4, "disagree": 0, "too_close_to_tell": 2}, "mean_difference": 0.0025, "mean_absolute_difference_as_percent_of_the_mean_size": 2.5, "mean_absolute_difference_in_changes_between_members_as_percent_of_their_mean_size": 5.7}}}, {"quantity": "the barrier at the bond with the lowest top, in eV", "methods_and_checks": ["Plane-wave PAW DFT in VASP 6.6.1, at Γ, in periodic amorphous cells with no surface, which a learned potential quenched or annealed and DFT relaxed. The learned potential PET-MAD searched the bonds, and r²SCAN+rVV10 repeated a few. The other methods are single points at its structures. A molecule H–Y splits across a bond M–X, to give M–Y and X–H. It reacts, with no second one to help it, and energies have no zero-point term. A top is a path's highest saddle, and its barrier counts from the lowest minimum found before it, inside the film. A lowest value is among the few bonds that DFT repeated, and a typical one is a mean over about three near the potential's median. Energies over the free gas include the strain of making room in a cell of fixed volume, which a surface would spare, and which can outweigh the bonds' own energies in a dense film or for a large molecule. At a metal, Y usually ends among several cations, of which M is only one and needn't be the nearest, so a film's different bonds can give much the same products. In a silicate X may have no second Si, so that the reaction there cuts no bridge between two Si. These reactions missed our thin check against measurements: the lowest energies of reaction were about 1.1 eV (530%) too low, the measured ones lay between our lowest and typical ones, and one of three orders was wrong. In small molecules all four functionals put such tops about 0.2 eV (15%) under CCSD(T)'s, so their agreement doesn't bound the error. A typical value is also unsure by about 0.2 eV (11 to 27%), from the choice of bonds. In films with a metal, a harder search moved values by up to 0.4 eV (about half their size), and a large molecule's typical ones by far more."], "members": [{"member": "hydrogenated amorphous silicon carbide (SiC:H) with 42% H", "r²SCAN+rVV10": 0.64, "r²SCAN": 0.65, "rev-vdW-DF2": 0.56, "PBE0-D3(BJ)": 0.71}, {"member": "hydrogenated amorphous silicon carbonitride (SiCN:H) with 21% H", "note": "None is given, as at a bond that DFT didn't try or didn't finish the potential puts the path 0.4 eV or more under DFT's lowest."}, {"member": "hydrogenated amorphous silicon carbonitride (SiCN:H) with 39% H", "r²SCAN+rVV10": 0.27, "r²SCAN": 0.28, "rev-vdW-DF2": 0.15, "PBE0-D3(BJ)": 0.31}, {"member": "hydrogenated amorphous silicon, with 10% H", "note": "The path's stretches weren't all joined by saddles' own descents, so it may have a further hump.", "r²SCAN+rVV10": 1.02, "r²SCAN": 1.03, "rev-vdW-DF2": 0.9, "PBE0-D3(BJ)": 1.03}, {"member": "silicon-rich hydrogenated amorphous silicon nitride (SiN:H) with 13% H", "note": "By the potential, the molecule splits at another bond first at 6 of 24 random bonds, so it may have easier ways to react.", "r²SCAN+rVV10": 0.55, "r²SCAN": 0.57, "rev-vdW-DF2": 0.41, "PBE0-D3(BJ)": 0.59}], "agreement": {"margin": 0.1, "all methods": {"on_each_member's_sign": {"agree": 4, "disagree": 0}, "on_each_pair's_order": {"agree": 5, "disagree": 0, "too_close_to_tell": 1}}, "r²SCAN against r²SCAN+rVV10": {"on_each_member's_sign": {"agree": 4, "disagree": 0}, "on_each_pair's_order": {"agree": 5, "disagree": 0, "too_close_to_tell": 1}, "mean_difference": 0.0125, "mean_absolute_difference_as_percent_of_the_mean_size": 2.0, "mean_absolute_difference_in_changes_between_members_as_percent_of_their_mean_size": 1.3}, "rev-vdW-DF2 against r²SCAN+rVV10": {"on_each_member's_sign": {"agree": 4, "disagree": 0}, "on_each_pair's_order": {"agree": 5, "disagree": 0, "too_close_to_tell": 1}, "mean_difference": -0.115, "mean_absolute_difference_as_percent_of_the_mean_size": 18.5, "mean_absolute_difference_in_changes_between_members_as_percent_of_their_mean_size": 7.7}, "PBE0-D3(BJ) against r²SCAN+rVV10": {"on_each_member's_sign": {"agree": 4, "disagree": 0}, "on_each_pair's_order": {"agree": 5, "disagree": 0, "too_close_to_tell": 1}, "mean_difference": 0.04, "mean_absolute_difference_as_percent_of_the_mean_size": 6.5, "mean_absolute_difference_in_changes_between_members_as_percent_of_their_mean_size": 7.7}}}, {"quantity": "the lowest energy of reaction, in eV", "methods_and_checks": ["Plane-wave PAW DFT in VASP 6.6.1, at Γ, in periodic amorphous cells with no surface, which a learned potential quenched or annealed and DFT relaxed. The learned potential PET-MAD searched the bonds, and r²SCAN+rVV10 repeated a few. The other methods are single points at its structures. A molecule H–Y splits across a bond M–X, to give M–Y and X–H. It reacts, with no second one to help it, and energies have no zero-point term. A top is a path's highest saddle, and its barrier counts from the lowest minimum found before it, inside the film. A lowest value is among the few bonds that DFT repeated, and a typical one is a mean over about three near the potential's median. Energies over the free gas include the strain of making room in a cell of fixed volume, which a surface would spare, and which can outweigh the bonds' own energies in a dense film or for a large molecule. At a metal, Y usually ends among several cations, of which M is only one and needn't be the nearest, so a film's different bonds can give much the same products. In a silicate X may have no second Si, so that the reaction there cuts no bridge between two Si. These reactions missed our thin check against measurements: the lowest energies of reaction were about 1.1 eV (530%) too low, the measured ones lay between our lowest and typical ones, and one of three orders was wrong. In small molecules all four functionals put such tops about 0.2 eV (15%) under CCSD(T)'s, so their agreement doesn't bound the error. A typical value is also unsure by about 0.2 eV (11 to 27%), from the choice of bonds. In films with a metal, a harder search moved values by up to 0.4 eV (about half their size), and a large molecule's typical ones by far more."], "members": [{"member": "hydrogenated amorphous silicon carbide (SiC:H) with 42% H", "r²SCAN+rVV10": -1.11, "r²SCAN": -0.91, "rev-vdW-DF2": -1.09, "PBE0-D3(BJ)": -1.07}, {"member": "hydrogenated amorphous silicon carbonitride (SiCN:H) with 21% H", "r²SCAN+rVV10": -1.2, "r²SCAN": -1.0, "rev-vdW-DF2": -1.15, "PBE0-D3(BJ)": -1.18}, {"member": "hydrogenated amorphous silicon carbonitride (SiCN:H) with 39% H", "r²SCAN+rVV10": -1.23, "r²SCAN": -1.05, "rev-vdW-DF2": -1.19, "PBE0-D3(BJ)": -1.19}, {"member": "hydrogenated amorphous silicon, with 10% H", "r²SCAN+rVV10": -0.92, "r²SCAN": -0.74, "rev-vdW-DF2": -0.94, "PBE0-D3(BJ)": -0.9}, {"member": "silicon-rich hydrogenated amorphous silicon nitride (SiN:H) with 13% H", "r²SCAN+rVV10": -1.29, "r²SCAN": -1.09, "rev-vdW-DF2": -1.27, "PBE0-D3(BJ)": -1.24}], "agreement": {"margin": 0.1, "all methods": {"on_each_member's_sign": {"agree": 5, "disagree": 0}, "on_each_pair's_order": {"agree": 5, "disagree": 0, "too_close_to_tell": 5}}, "r²SCAN against r²SCAN+rVV10": {"on_each_member's_sign": {"agree": 5, "disagree": 0}, "on_each_pair's_order": {"agree": 6, "disagree": 0, "too_close_to_tell": 4}, "mean_difference": 0.192, "mean_absolute_difference_as_percent_of_the_mean_size": 16.7, "mean_absolute_difference_in_changes_between_members_as_percent_of_their_mean_size": 7.0}, "rev-vdW-DF2 against r²SCAN+rVV10": {"on_each_member's_sign": {"agree": 5, "disagree": 0}, "on_each_pair's_order": {"agree": 5, "disagree": 0, "too_close_to_tell": 5}, "mean_difference": 0.022, "mean_absolute_difference_as_percent_of_the_mean_size": 2.6, "mean_absolute_difference_in_changes_between_members_as_percent_of_their_mean_size": 18.6}, "PBE0-D3(BJ) against r²SCAN+rVV10": {"on_each_member's_sign": {"agree": 5, "disagree": 0}, "on_each_pair's_order": {"agree": 6, "disagree": 0, "too_close_to_tell": 4}, "mean_difference": 0.034, "mean_absolute_difference_as_percent_of_the_mean_size": 3.0, "mean_absolute_difference_in_changes_between_members_as_percent_of_their_mean_size": 9.3}}}, {"quantity": "a typical top over the free gas, in eV", "methods_and_checks": ["Plane-wave PAW DFT in VASP 6.6.1, at Γ, in periodic amorphous cells with no surface, which a learned potential quenched or annealed and DFT relaxed. The learned potential PET-MAD searched the bonds, and r²SCAN+rVV10 repeated a few. The other methods are single points at its structures. A molecule H–Y splits across a bond M–X, to give M–Y and X–H. It reacts, with no second one to help it, and energies have no zero-point term. A top is a path's highest saddle, and its barrier counts from the lowest minimum found before it, inside the film. A lowest value is among the few bonds that DFT repeated, and a typical one is a mean over about three near the potential's median. Energies over the free gas include the strain of making room in a cell of fixed volume, which a surface would spare, and which can outweigh the bonds' own energies in a dense film or for a large molecule. At a metal, Y usually ends among several cations, of which M is only one and needn't be the nearest, so a film's different bonds can give much the same products. In a silicate X may have no second Si, so that the reaction there cuts no bridge between two Si. These reactions missed our thin check against measurements: the lowest energies of reaction were about 1.1 eV (530%) too low, the measured ones lay between our lowest and typical ones, and one of three orders was wrong. In small molecules all four functionals put such tops about 0.2 eV (15%) under CCSD(T)'s, so their agreement doesn't bound the error. A typical value is also unsure by about 0.2 eV (11 to 27%), from the choice of bonds. In films with a metal, a harder search moved values by up to 0.4 eV (about half their size), and a large molecule's typical ones by far more."], "members": [{"member": "hydrogenated amorphous silicon carbide (SiC:H) with 42% H", "note": "It's over 3 bonds.", "r²SCAN+rVV10": 1.69, "r²SCAN": 2.01, "rev-vdW-DF2": 1.62, "PBE0-D3(BJ)": 1.65}, {"member": "hydrogenated amorphous silicon carbonitride (SiCN:H) with 21% H", "note": "It's over 3 bonds. The potential found a path of this reaction's own at only 13 of 30 random bonds.", "r²SCAN+rVV10": 1.13, "r²SCAN": 1.48, "rev-vdW-DF2": 1.01, "PBE0-D3(BJ)": 1.14}, {"member": "hydrogenated amorphous silicon carbonitride (SiCN:H) with 39% H", "note": "It's over 3 bonds.", "r²SCAN+rVV10": 1.04, "r²SCAN": 1.32, "rev-vdW-DF2": 1.0, "PBE0-D3(BJ)": 1.08}, {"member": "hydrogenated amorphous silicon, with 10% H", "note": "It's over 3 bonds.", "r²SCAN+rVV10": 1.29, "r²SCAN": 1.59, "rev-vdW-DF2": 1.1, "PBE0-D3(BJ)": 1.15}, {"member": "silicon-rich hydrogenated amorphous silicon nitride (SiN:H) with 13% H", "note": "It's over 3 bonds. The potential found a path of this reaction's own at only 13 of 24 random bonds. A doubt at one of them: The path's stretches weren't all joined by saddles' own descents, so it may have a further hump.", "r²SCAN+rVV10": 1.37, "r²SCAN": 1.71, "rev-vdW-DF2": 1.33, "PBE0-D3(BJ)": 1.36}], "agreement": {"margin": 0.1, "all methods": {"on_each_member's_sign": {"agree": 5, "disagree": 0}, "on_each_pair's_order": {"agree": 6, "disagree": 0, "too_close_to_tell": 4}}, "r²SCAN against r²SCAN+rVV10": {"on_each_member's_sign": {"agree": 5, "disagree": 0}, "on_each_pair's_order": {"agree": 8, "disagree": 0, "too_close_to_tell": 2}, "mean_difference": 0.318, "mean_absolute_difference_as_percent_of_the_mean_size": 24.4, "mean_absolute_difference_in_changes_between_members_as_percent_of_their_mean_size": 11.7}, "rev-vdW-DF2 against r²SCAN+rVV10": {"on_each_member's_sign": {"agree": 5, "disagree": 0}, "on_each_pair's_order": {"agree": 6, "disagree": 0, "too_close_to_tell": 4}, "mean_difference": -0.092, "mean_absolute_difference_as_percent_of_the_mean_size": 7.1, "mean_absolute_difference_in_changes_between_members_as_percent_of_their_mean_size": 24.7}, "PBE0-D3(BJ) against r²SCAN+rVV10": {"on_each_member's_sign": {"agree": 5, "disagree": 0}, "on_each_pair's_order": {"agree": 6, "disagree": 0, "too_close_to_tell": 4}, "mean_difference": -0.028, "mean_absolute_difference_as_percent_of_the_mean_size": 3.7, "mean_absolute_difference_in_changes_between_members_as_percent_of_their_mean_size": 26.6}}}, {"quantity": "a typical barrier, in eV", "methods_and_checks": ["Plane-wave PAW DFT in VASP 6.6.1, at Γ, in periodic amorphous cells with no surface, which a learned potential quenched or annealed and DFT relaxed. The learned potential PET-MAD searched the bonds, and r²SCAN+rVV10 repeated a few. The other methods are single points at its structures. A molecule H–Y splits across a bond M–X, to give M–Y and X–H. It reacts, with no second one to help it, and energies have no zero-point term. A top is a path's highest saddle, and its barrier counts from the lowest minimum found before it, inside the film. A lowest value is among the few bonds that DFT repeated, and a typical one is a mean over about three near the potential's median. Energies over the free gas include the strain of making room in a cell of fixed volume, which a surface would spare, and which can outweigh the bonds' own energies in a dense film or for a large molecule. At a metal, Y usually ends among several cations, of which M is only one and needn't be the nearest, so a film's different bonds can give much the same products. In a silicate X may have no second Si, so that the reaction there cuts no bridge between two Si. These reactions missed our thin check against measurements: the lowest energies of reaction were about 1.1 eV (530%) too low, the measured ones lay between our lowest and typical ones, and one of three orders was wrong. In small molecules all four functionals put such tops about 0.2 eV (15%) under CCSD(T)'s, so their agreement doesn't bound the error. A typical value is also unsure by about 0.2 eV (11 to 27%), from the choice of bonds. In films with a metal, a harder search moved values by up to 0.4 eV (about half their size), and a large molecule's typical ones by far more."], "members": [{"member": "hydrogenated amorphous silicon carbide (SiC:H) with 42% H", "note": "It's over 3 bonds.", "r²SCAN+rVV10": 1.57, "r²SCAN": 1.59, "rev-vdW-DF2": 1.43, "PBE0-D3(BJ)": 1.59}, {"member": "hydrogenated amorphous silicon carbonitride (SiCN:H) with 21% H", "note": "It's over 3 bonds. The potential found a path of this reaction's own at only 13 of 30 random bonds.", "r²SCAN+rVV10": 0.86, "r²SCAN": 0.87, "rev-vdW-DF2": 0.77, "PBE0-D3(BJ)": 0.93}, {"member": "hydrogenated amorphous silicon carbonitride (SiCN:H) with 39% H", "note": "It's over 3 bonds.", "r²SCAN+rVV10": 1.5, "r²SCAN": 1.52, "rev-vdW-DF2": 1.43, "PBE0-D3(BJ)": 1.55}, {"member": "hydrogenated amorphous silicon, with 10% H", "note": "It's over 3 bonds.", "r²SCAN+rVV10": 0.26, "r²SCAN": 0.28, "rev-vdW-DF2": 0.13, "PBE0-D3(BJ)": 0.31}, {"member": "silicon-rich hydrogenated amorphous silicon nitride (SiN:H) with 13% H", "note": "It's over 3 bonds. The potential found a path of this reaction's own at only 13 of 24 random bonds. A doubt at one of them: The path's stretches weren't all joined by saddles' own descents, so it may have a further hump.", "r²SCAN+rVV10": 1.48, "r²SCAN": 1.5, "rev-vdW-DF2": 1.41, "PBE0-D3(BJ)": 1.56}], "agreement": {"margin": 0.1, "all methods": {"on_each_member's_sign": {"agree": 5, "disagree": 0}, "on_each_pair's_order": {"agree": 7, "disagree": 0, "too_close_to_tell": 3}}, "r²SCAN against r²SCAN+rVV10": {"on_each_member's_sign": {"agree": 5, "disagree": 0}, "on_each_pair's_order": {"agree": 7, "disagree": 0, "too_close_to_tell": 3}, "mean_difference": 0.018, "mean_absolute_difference_as_percent_of_the_mean_size": 1.6, "mean_absolute_difference_in_changes_between_members_as_percent_of_their_mean_size": 0.6}, "rev-vdW-DF2 against r²SCAN+rVV10": {"on_each_member's_sign": {"agree": 5, "disagree": 0}, "on_each_pair's_order": {"agree": 7, "disagree": 0, "too_close_to_tell": 3}, "mean_difference": -0.1, "mean_absolute_difference_as_percent_of_the_mean_size": 8.8, "mean_absolute_difference_in_changes_between_members_as_percent_of_their_mean_size": 6.1}, "PBE0-D3(BJ) against r²SCAN+rVV10": {"on_each_member's_sign": {"agree": 5, "disagree": 0}, "on_each_pair's_order": {"agree": 7, "disagree": 0, "too_close_to_tell": 3}, "mean_difference": 0.054, "mean_absolute_difference_as_percent_of_the_mean_size": 4.8, "mean_absolute_difference_in_changes_between_members_as_percent_of_their_mean_size": 4.3}}}, {"quantity": "a typical energy of reaction, in eV", "methods_and_checks": ["Plane-wave PAW DFT in VASP 6.6.1, at Γ, in periodic amorphous cells with no surface, which a learned potential quenched or annealed and DFT relaxed. The learned potential PET-MAD searched the bonds, and r²SCAN+rVV10 repeated a few. The other methods are single points at its structures. A molecule H–Y splits across a bond M–X, to give M–Y and X–H. It reacts, with no second one to help it, and energies have no zero-point term. A top is a path's highest saddle, and its barrier counts from the lowest minimum found before it, inside the film. A lowest value is among the few bonds that DFT repeated, and a typical one is a mean over about three near the potential's median. Energies over the free gas include the strain of making room in a cell of fixed volume, which a surface would spare, and which can outweigh the bonds' own energies in a dense film or for a large molecule. At a metal, Y usually ends among several cations, of which M is only one and needn't be the nearest, so a film's different bonds can give much the same products. In a silicate X may have no second Si, so that the reaction there cuts no bridge between two Si. These reactions missed our thin check against measurements: the lowest energies of reaction were about 1.1 eV (530%) too low, the measured ones lay between our lowest and typical ones, and one of three orders was wrong. In small molecules all four functionals put such tops about 0.2 eV (15%) under CCSD(T)'s, so their agreement doesn't bound the error. A typical value is also unsure by about 0.2 eV (11 to 27%), from the choice of bonds. In films with a metal, a harder search moved values by up to 0.4 eV (about half their size), and a large molecule's typical ones by far more."], "members": [{"member": "hydrogenated amorphous silicon carbide (SiC:H) with 42% H", "note": "It's over 3 bonds.", "r²SCAN+rVV10": -0.31, "r²SCAN": -0.1, "rev-vdW-DF2": -0.31, "PBE0-D3(BJ)": -0.33}, {"member": "hydrogenated amorphous silicon carbonitride (SiCN:H) with 21% H", "note": "It's over 3 bonds. The potential found a path of this reaction's own at only 13 of 30 random bonds.", "r²SCAN+rVV10": -0.93, "r²SCAN": -0.7, "rev-vdW-DF2": -0.92, "PBE0-D3(BJ)": -0.91}, {"member": "hydrogenated amorphous silicon carbonitride (SiCN:H) with 39% H", "note": "It's over 3 bonds.", "r²SCAN+rVV10": -0.99, "r²SCAN": -0.81, "rev-vdW-DF2": -0.95, "PBE0-D3(BJ)": -0.95}, {"member": "hydrogenated amorphous silicon, with 10% H", "note": "It's over 3 bonds.", "r²SCAN+rVV10": -0.3, "r²SCAN": -0.11, "rev-vdW-DF2": -0.37, "PBE0-D3(BJ)": -0.35}, {"member": "silicon-rich hydrogenated amorphous silicon nitride (SiN:H) with 13% H", "note": "It's over 3 bonds. The potential found a path of this reaction's own at only 13 of 24 random bonds.", "r²SCAN+rVV10": -0.48, "r²SCAN": -0.27, "rev-vdW-DF2": -0.46, "PBE0-D3(BJ)": -0.48}], "agreement": {"margin": 0.1, "all methods": {"on_each_member's_sign": {"agree": 4, "disagree": 0, "too_close_to_tell": 1}, "on_each_pair's_order": {"agree": 7, "disagree": 0, "too_close_to_tell": 3}}, "r²SCAN against r²SCAN+rVV10": {"on_each_member's_sign": {"agree": 4, "disagree": 0, "too_close_to_tell": 1}, "on_each_pair's_order": {"agree": 8, "disagree": 0, "too_close_to_tell": 2}, "mean_difference": 0.204, "mean_absolute_difference_as_percent_of_the_mean_size": 33.9, "mean_absolute_difference_in_changes_between_members_as_percent_of_their_mean_size": 6.0}, "rev-vdW-DF2 against r²SCAN+rVV10": {"on_each_member's_sign": {"agree": 5, "disagree": 0}, "on_each_pair's_order": {"agree": 7, "disagree": 0, "too_close_to_tell": 3}, "mean_difference": 0.0, "mean_absolute_difference_as_percent_of_the_mean_size": 4.7, "mean_absolute_difference_in_changes_between_members_as_percent_of_their_mean_size": 12.0}, "PBE0-D3(BJ) against r²SCAN+rVV10": {"on_each_member's_sign": {"agree": 5, "disagree": 0}, "on_each_pair's_order": {"agree": 8, "disagree": 0, "too_close_to_tell": 2}, "mean_difference": -0.002, "mean_absolute_difference_as_percent_of_the_mean_size": 4.3, "mean_absolute_difference_in_changes_between_members_as_percent_of_their_mean_size": 11.0}}}]}